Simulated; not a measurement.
{"formula": "LaYPtAg", "space_group": "F-43m", "property": "optical response and colour of a metal", "method": {"name": "r²SCAN", "program": "dft", "known_error": "In our tests on 21 metals, its reflectance near 633 nm missed the measured one by 4 percentage points in the median, but by 19 to 28 in copper, TiN and AuAl₂, and in an earlier test by 38 in VN."}, "notes": ["The spectrum is that of independent particles, without local fields or spin–orbit coupling. The free electrons' damping isn't calculated, but taken as 0.1 eV. The transitions between bands are smeared by 0.1 eV, and their lifetimes, which would smooth peaks and dips, are left out.", "A reflectance is a flat surface's at normal incidence, and the colour is that of its mirror reflection in daylight. They and ε are means over polarisations. The film is free-standing and has that mean ε, and the sunlight is AM1.5G. The sphere is far smaller than the wavelength, and a value for a range is a mean over photon energy. The dip is the lowest clear local minimum from 390 to 750 nm, and its place is only rough.", "r²SCAN puts the filled d bands of Ag too high, so any transitions from them begin too low, in a true metal by some tenths of an eV. r²SCAN misplaces the f levels of La, so the transitions from or to them are unreliable.", "The lowest plasmon is taken as the first energy at which ε₁ rises through zero with an ε₂ under 2, or under 5 if that zero is sharp. The strongest peak of energy loss can lie far higher. Over 8 eV ε₁ often grazes zero, so the plasmon can be many eV wide, and another zero could have counted. Its energy hasn't been tested against measurement."], "structure": {"cell": {"a": 7.278}, "sites": [["La", "4a", 0, 0, 0], ["Y", "4b", 0.5, 0.5, 0.5], ["Pt", "4c", 0.25, 0.25, 0.25], ["Ag", "4d", 0.75, 0.75, 0.75]], "relaxed_in": "r²SCAN", "starting_structure": "a calculated one from the Alexandria database"}, "values": {"unscreened_plasma_energy_of_free_electrons_eV": 4.65, "lowest_plasmon_eV": 11.3, "interband_onset_eV": null, "reflectance_percent": {"450 nm": 48, "550 nm": 36, "633 nm": 38, "650 nm": 41}, "permittivity_at_633_nm": {"ε1": -0.54, "ε2": 7.2}, "dip_in_reflectance": {"wavelength_nm": 580, "reflectance_percent": 35}, "interband_ε2": {"0.5 eV": 95, "0.75 eV": 40, "1 eV": 18, "1.25 eV": 12, "1.5 eV": 9.1, "2 eV": 7.1, "3 eV": 6.3, "5 eV": 9.8}, "plasmonic_quality_−ε1/ε2_at_633_nm": 0.07, "colour_CIELAB": {"L*": 67, "a*": 4, "b*": -9, "C*": 10}, "sunlight_absorbed_by_an_opaque_piece_percent": 42, "daylight_through_a_10_nm_film_percent": 45, "absorption_of_a_small_sphere_in_water_um2_per_um3": {"400 to 700 nm": 25, "700 to 1350 nm": 9.2}, "mean_interband_ε2_from_800_to_2500_nm": 30}, "ground_state": {"method": "r²SCAN", "program": "dft", "energy_above_hull_meV_per_atom": 96, "magnetic_order": "none"}, "notes_on_the_results": {"notes": ["The mean ε₁ first rises through zero at 2.00 eV, but with an ε₂ of 7.4 that is too damped to count as a plasmon. The lowest zero that is sharp, or has little loss, is the plasmon at 11.30 eV.", "Up to 8 eV, the mean ε₂ of the transitions between bands has local peaks of 13 at 2.7 eV and 11 at 5.2 eV. It is already over 1 at 0.3 eV, the lowest energy that is looked at, so no onset is given. A clear window, in which it stays under 1 just above the plasmon, is looked for only where the plasmon lies under 5 eV.", "Between 0.5 and 5 eV, a small sphere of it in water absorbs with its most prominent peak at 2.96 eV, where its cross-section for each volume is 42 μm² per μm³ and ε is −1.2 + 6.7i. The sphere's plasmon needs ε₁ near −3.5 and a small ε₂."]}, "run_times": {"this_property": ["r²SCAN single point with independent-particle optics (4 atoms, 9×9×9 k-mesh, 80 bands, k·p interpolation between the k-points): 35 s on 4 vCPUs (AMD EPYC)."]}}